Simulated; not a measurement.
{"formula": "MgRhCu", "space_group": "Imma", "property": "electric field gradients and quadrupole couplings", "method": {"name": "r²SCAN", "program": "dft", "known_error": "In our tests on 74 crystals, 83 quadrupole couplings of various elements lay typically 10% from the measured ones, and within 25% four times in five, though small ones can be far off."}, "notes": ["The gradients are for atoms at rest. Vzz is the tensor's principal value of largest size. A coupling is the size of eQVzz/h, for the isotope's tabulated quadrupole moment Q (Stone, IAEA, INDC(NDS)-0833, 2021)."], "caution": "Some of these results are doubtful; see the notes after them.", "values": {"sites": {"Mg": {"Vzz_1e21_V_per_m2": 0.79, "asymmetry": 0.98, "isotope": "25Mg", "quadrupole_coupling_size_MHz": 3.79, "highest_NQR_line_MHz": 1.0}, "Rh": {"Vzz_1e21_V_per_m2": -7.09, "asymmetry": 0.01}, "Cu": {"Vzz_1e21_V_per_m2": -4.7, "asymmetry": 0.12, "Vzz_axis": "at 41° to its shortest bond (to Cu)", "isotope": "63Cu", "quadrupole_coupling_size_MHz": 25.0, "highest_NQR_line_MHz": 12.5}}}, "structure": {"cell": {"a": 4.815, "b": 5.297, "c": 6.985}, "sites": [["Mg", "4e", 0, 0.25, 0.6273], ["Rh", "4a", 0, 0, 0], ["Cu", "4c", 0.25, 0.25, 0.25]], "relaxed_in": "r²SCAN", "starting_structure": "a guess, made by putting other elements into a known structure and scaling its cell"}, "ground_state": {"method": "r²SCAN", "program": "dft", "energy_above_hull_meV_per_atom": 86, "magnetic_order": "none"}, "notes_on_the_results": {"notes": ["Among the atoms of Cu, Vzz lies along 2 different directions.", "By Löwdin's projections, Cu's d orbitals hold 9.75 electrons, and dxy + dx²−y² − (dxz + dyz)/2 − dz² is +0.07, with z along the axis of Vzz. These counts move charge from anions to cations, so they compare only between sites with like neighbours, and to about 0.03 electron. A positive imbalance makes Vzz more positive, but uneven p orbitals, which aren't counted, often outweigh it.", "At Mg and Rh, a coarser mesh of k-points may change the gradient by up to a quarter, or by 0.04 × 10²¹ V/m² where it is small.", "Where the asymmetry is near 1, Vzz's sign and axis say little."]}, "run_times": {"this_property": ["r²SCAN single point with electric field gradients (6 atoms, 4,320 k-points): 15 s on 16 vCPUs (AMD EPYC).", "r²SCAN single point with electric field gradients (6 atoms, 2,025 k-points): 32 s on 4 vCPUs (AMD EPYC).", "r²SCAN single point (6 atoms, 10×10×10 k-mesh): 13 s on 4 vCPUs (AMD EPYC).", "Together these used 7.0 vCPU-minutes."]}}